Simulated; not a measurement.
{"formula": "ZnAs2", "space_group": "P2_1/c", "property": "relaxed structure and ground state", "method": {"name": "r²SCAN+D4", "program": "dft", "in_general": "The crystal is relaxed with density functional theory in a plane-wave PAW code, using r²SCAN+D4, with spin. That is r²SCAN, a meta-GGA functional, with the D4 correction for dispersion forces. DFT starts from a learned potential's guess (PET-MAD or PET-OMat) where that lies near the starting structure, and from the starting structure too where the guess goes far. A few collinear magnetic orders are tried wherever a moment survives, and the relaxation keeps the starting symmetry unless such an order lowers it. All this is at 0 K, for perfectly ordered crystals, without zero-point energy, spin–orbit coupling or a Hubbard U. D4 adds an attraction between pairs of atoms, whose strength goes by their elements, their numbers of neighbours and their estimated charges, and a term for triples. For many elements the pairs' strength can change abruptly with the number of neighbours, which put steps of up to 40 meV per atom in the energies of their measured crystals as we scaled the cells. Such steps turned up with Be, Na, Mg, K, Ca, Cr, Mn, Fe, Co, Ni, Rb, Sr, Tc, Ru, Pd, In, Sn, Cs, Ba, Eu, Re, Os, Tl and Pb, though seldom with some of them. Smaller ones, of up to about 7 meV per atom, also turned up with some of the other elements, most often Mo and W."}, "values": {"volume_Å3_per_atom": 22.95, "density_g_per_cm3": 5.19, "formation_energy_eV_per_atom": -0.215, "band_gap_eV": 0.53, "least_direct_gap_eV": 0.53, "magnetic_order": "none"}, "structure": {"cell": {"a": 9.239, "b": 7.653, "c": 7.98, "beta": 102.48}, "sites": [["Zn", "4e", 0.0818, 0.2494, 0.3946], ["Zn", "4e", 0.389, 0.6005, 0.2233], ["As", "4e", 0.0669, 0.7441, 0.8924], ["As", "4e", 0.2379, 0.5123, 0.4326], ["As", "4e", 0.2437, 0.5075, 0.9369], ["As", "4e", 0.3855, 0.5754, 0.7195]], "relaxed_in": "r²SCAN+D4", "starting_structure": "a measured one from the Crystallography Open Database", "before_relaxation": {"space_group": "P2_1/c", "cell": {"a": 9.287, "b": 7.691, "c": 8.01, "beta": 102.28}, "sites": [["Zn", "4e", 0.0809, 0.2479, 0.3957], ["Zn", "4e", 0.3925, 0.5963, 0.2207], ["As", "4e", 0.0691, 0.7468, 0.8919], ["As", "4e", 0.2401, 0.513, 0.4345], ["As", "4e", 0.2414, 0.5082, 0.9368], ["As", "4e", 0.3803, 0.5776, 0.7226]]}}, "measured": ["Measured at an unlisted temperature: a = 9.287 Å, b = 7.691 Å, c = 8.010 Å and β = 102.28° (Fleet, Acta Crystallographica B 30, 122, 1974; COD 2106677). The relaxed volume is 1.4% smaller. In the measured cell, the relaxed fractional coordinates put every atom within 0.07 Å of its measured place."], "notes_on_the_results": {"notes": ["Relaxed ZnAs₂: space group P2_1/c, 24 atoms in the primitive cell, 22.95 Å³ per atom, 5.19 g/cm³", "Neighbours: Zn1 has 4 As at 2.40 to 2.46 Å [ZnAs₄ tetrahedron]. Zn2 has 4 As (1 at 2.44, 1 at 2.48 and 2 at 2.49 Å) [ZnAs₄ tetrahedron, angles 106 to 124°]. As1 has 2 Zn at 2.40 and 2.41 Å and 2 As at 2.41 and 2.42 Å. As2 has 2 As at 2.42 and 2.45 Å and 2 Zn at 2.46 and 2.49 Å. As3 has 2 As at 2.41 and 2.44 Å and 2 Zn at 2.45 and 2.49 Å. As4 has 2 Zn at 2.44 and 2.48 Å and 2 As at 2.44 and 2.45 Å. The shortest Zn–Zn distance is 3.99 Å.", "Formation energy: −0.215 eV per atom, from hcp Zn (space group P6_3/mmc) and grey As (space group R-3m).", "Magnetism: no moments survive from a start with parallel spins.", "Band gap (r²SCAN+D4): 0.53 eV, direct, at Γ."]}, "run_times": {"this_calculation": ["The learned potential PET-MAD, first guess at the structure, which DFT may not use (24 atoms): 23 s on 4 vCPUs (AMD EPYC).", "r²SCAN+D4 single point, 3 runs (24 atoms): from 14 s (96 k-points) to 26 s (80 k-points) on 16 vCPUs, summing to 61 s.", "r²SCAN+D4 relaxation (24 atoms, 36 k-points, 5 steps): 13 s on 16 vCPUs (AMD EPYC).", "r²SCAN+D4 single point with band energies, 2 runs (24 atoms, 40 k-points): 9 s (bands at 5 k-points) and 42 s (bands at 99 k-points) on 16 vCPUs (AMD EPYC).", "Together these used 35 vCPU-minutes."]}}